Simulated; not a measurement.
{"subject": "Diffusion of one Pd adatom on Al(110)", "series": ["Adatoms on Al(110), in which the adatom changes", "Pd adatoms on metals' fcc (110) faces, in which the substrate's metal changes"], "substrate": "The cell has Al₈₄ and one adatom, in 11.28 × 11.97 Å at 90°, and is 24.0 Å high. It was cut from the fcc crystal (a = 3.990 Å in r²SCAN+rVV10), with close-packed rows along x, and its lowest 36 atoms are held. The clean slab was relaxed in each semilocal method, also from one random shake, which found nothing lower by over 0.02 eV. No other reconstruction was tried, whatever the real face does.", "method": {"r²SCAN+rVV10": "Plane-wave PAW in the DFT code, with a cutoff of 450 eV (the middle of a smooth one), 3 × 3 k-points centred on Γ, Gaussian smearing of 0.15 eV extrapolated to zero, and a dipole correction. Sites and saddles were run without spin, unless a test of each found a lower magnetic state. Each site and saddle is converged to 0.03 eV/Å on DFT's own forces, and each saddle's DFT curvature along its path is negative or nearly zero, unless a doubt says otherwise. Forces had an SCF tolerance of 1e-6 eV an atom, which is looser than the default. Each energy had the default, and the program's search for lower electronic states.", "PBEsol": "Converged in the same way at its own lattice constant (+0.6%), with a cutoff of 420 eV. Its points began at r²SCAN+rVV10's, and it had no search of its own for other sites or paths.", "RPBE": "Converged in the same way at its own lattice constant (+1.9%), with a cutoff of 420 eV. Its points began at r²SCAN+rVV10's, and it had no search of its own for other sites or paths.", "search": "The learned potential PET-MAD-S v1.6.0, corrected to this case's 17 r²SCAN+rVV10 points, proposed the structures. From 7 unlike places it found 1 site and traced 2 paths between sites, and 2 exchanges with one surface atom, of which DFT followed the lowest if it came within about 0.6 eV of the hops. Every energy here is DFT's, but which sites a saddle joins, and the stability of each point in other directions, rest on that corrected potential.", "left_out": "The energies have no zero-point or thermal part, and no spin–orbit coupling. The cell is neutral, and the surface has no defects but those named."}, "known_errors": ["Against 87 measured barriers on flat faces, mostly of metals, r²SCAN+rVV10's median error is 26% (0.08 eV), more often too high than too low, which misses our mark of 20%. Between cases that share an adatom or a substrate and differ by over 0.1 eV, it has the right order in 169 of 186 pairs, with a mean error of 47% of the mean difference. The measurements have errors too, and those of different laboratories sometimes differ severalfold. On the 67 that all three have, the median errors are 25% in r²SCAN+rVV10, 26% in PBEsol and 19% in RPBE.", "Against 26 measured adsorption energies of metal atoms, nearly all on metals, r²SCAN+rVV10's median error is 26% (0.53 eV; always guessing the measured median gives 15%), and it binds too strongly in 21. That misses our mark of 10%.", "A harder search from other starts, begun on another potential, was made for 24 random cases of this sort. It changed none of 31 barriers by over 0.03 eV, and 2 more had a value in only one of the searches. Rearranged structures are only met by chance, and it met one over 0.1 eV below the usual search's lowest in 1 of those cases. In one its lowest site was 1.6 eV (20%) higher.", "In 15 random cases on flat metals, two more layers with a finer k-mesh and more vacuum changed barriers by a mean of 0.01 eV (2% of their mean size) and at most 0.03 eV, and adsorption energies by a mean of 0.04 eV (1% or less of their mean size) and at most 0.14 eV. In 1 case the larger cell gave no barrier. In one more the two cells' lowest sites were unlike structures, 2.8 eV apart.", "In 11 random cases on flat metals, a wider cell changed barriers by a mean of 0.01 eV (3% of their mean size) and at most 0.07 eV, and adsorption energies by a mean of 0.04 eV (1% of their mean size) and at most 0.11 eV. In one more the two cells' lowest sites were unlike structures, 1.1 eV apart."], "meanings": "An adsorption energy is from the clean slab and the free atom, and is negative where the atom binds. A barrier for hopping is the highest saddle on the lowest route that was found from the adatom's lowest site to a copy of it, less that site's energy. A structure counts as rearranged, and not as a site, if an atom of the slab has left its place, or if the adatom lies over 2 Å below where it would touch the slab from above (by covalent radii). In an exchange the adatom takes a surface atom's place, and that atom becomes the adatom. Its barrier also counts from the lowest site.", "doubts": ["Some of these results are doubtful; see the notes after them."], "energies_eV": {"barrier for hopping, in the easiest direction": {"r²SCAN+rVV10": 0.718, "PBEsol": 0.669, "RPBE": 0.64}, "barrier for hopping, in any other direction": {"r²SCAN+rVV10": 1.708, "PBEsol": 1.511, "RPBE": 1.404}, "barrier for exchange with a surface atom": {"r²SCAN+rVV10": 0.532, "PBEsol": 0.472, "RPBE": 0.497}, "adsorption energy": {"r²SCAN+rVV10": -5.67, "PBEsol": -5.768, "RPBE": -4.577}, "adsorption energy in the rearranged structure": {"r²SCAN+rVV10": -5.931}}, "agreement_between_methods": ["The barrier for hopping spans 0.078 eV among these 3 methods, or 12% of their mean size.", "The adsorption energy spans 1.191 eV among these 3 methods, or 22% of their mean size.", "Of the easiest hop and exchange, exchange is lower in r²SCAN+rVV10, PBEsol and RPBE.", "They agree on the sign of each energy that more than one of them gives."], "rates_per_second": {"about": "At 25, 100, 250 and 400 °C, for crossing one copy of that saddle from the site that its barrier counts from, by transition-state theory with no tunnelling or recrossing. Every method takes r²SCAN+rVV10's prefactors, which treat the adatom alone, on a held slab, as a quantum harmonic oscillator. The prefactors haven't been checked against measurements, and an error of 0.1 eV in a barrier changes a rate 49-fold at 25 °C and 5.6-fold at 400 °C.", "hopping, in the easiest direction": {"prefactor": "2.8e12, 2.8e12, 2.8e12, 2.8e12 (from vibrations of 3.1, 3.6 and 4.5 THz at the site, and 4.1 and 4.4 THz across the saddle)", "r²SCAN+rVV10": "2.1e0, 5.6e2, 3.4e5, 1.2e7", "PBEsol": "1.4e1, 2.6e3, 1.0e6, 2.7e7", "RPBE": "4.3e1, 6.4e3, 1.9e6, 4.5e7", "fastest_over_slowest": "21, 11, 5.6, 3.8"}, "hopping, in any other direction": {"prefactor": "2.7e12, 2.7e12, 2.7e12, 2.7e12 (from vibrations of 3.1, 3.6 and 4.5 THz at the site, and 4.0 and 4.7 THz across the saddle)", "r²SCAN+rVV10": "3.6e-17, 2.3e-11, 9.3e-5, 4.3e-1", "PBEsol": "7.7e-14, 1.0e-8, 7.4e-3, 1.3e1", "RPBE": "4.9e-12, 2.9e-7, 7.9e-2, 8.2e1", "fastest_over_slowest": "1.4e5, 1.3e4, 8.5e2, 1.9e2"}, "exchange with a surface atom": {"prefactor": "2.8e12, 2.8e12, 2.8e12, 2.8e12 (assumed to be that for hopping in the easiest direction, so these rates may be tenfold off or more)", "r²SCAN+rVV10": "2.9e3, 1.8e5, 2.1e7, 2.9e8", "PBEsol": "3.0e4, 1.2e6, 7.9e7, 8.2e8", "RPBE": "1.1e4, 5.4e5, 4.6e7, 5.3e8", "fastest_over_slowest": "10, 6.5, 3.8, 2.8"}}, "routes_in_r²SCAN+rVV10": {"barrier for hopping, in the easiest direction": "The route runs along the close-packed rows. On the corrected potential the route has 1 move, of 2.8 Å, and advances by (-2.8, 0.0) Å.", "barrier for hopping, in any other direction": "The route runs across the close-packed rows. On the corrected potential the route has 1 move, of 4.0 Å, and advances by (0.0, -4.0) Å.", "barrier for exchange with a surface atom": "On the corrected potential the Al atom that is pushed out ends 4.7 Å from where the adatom was, across the close-packed rows."}, "sites_and_saddles_in_r²SCAN+rVV10": {"lowest site": {"place": "a hollow of the trough", "nearest_neighbours_A": "1 Al at 2.40, 4 Al at 2.53", "height_over_the_clean_slab's_outermost_atom_A": 0.9, "most_displaced_atom_of_the_slab": "Al, by 0.22 Å", "adatom's_Bader_charge_e": -2.27, "adatom's_Hirshfeld_moment_muB": 0.0, "change_in_the_work_function_eV": 0.07, "atoms_around_the_adatom_A": "Pd 0.00 0.00 0.00; Al 0.00 0.00 -2.40; Al -1.47 1.89 -0.81; Al 1.47 1.89 -0.81; Al -1.47 -1.89 -0.81; Al 1.47 -1.89 -0.81; Al -2.87 0.00 -2.29; Al 2.87 0.00 -2.29"}, "saddle of the hop in the easiest direction": {"energy_over_the_lowest_site_eV": 0.718, "place": "a long bridge, in the trough", "nearest_neighbours_A": "2 Al at 2.41, 2 Al at 2.47", "height_over_the_clean_slab's_outermost_atom_A": 0.74, "most_displaced_atom_of_the_slab": "Al, by 0.33 Å", "adatom's_Bader_charge_e": -2.05, "adatom's_Hirshfeld_moment_muB": 0.0, "change_in_the_work_function_eV": 0.01, "adatom's_rough_share_of_the_motion_along_the_path": 0.74, "atoms_around_the_adatom_A": "Pd 0.00 0.00 0.00; Al 0.00 2.31 -0.67; Al 0.00 -2.31 -0.67; Al 1.43 0.00 -2.01; Al -1.43 0.00 -2.01; Al 2.83 2.03 -0.72; Al -2.83 2.03 -0.72; Al 2.83 -2.04 -0.72; Al -2.83 -2.04 -0.72; Al 0.00 2.01 -3.50; Al 0.00 -2.01 -3.50"}, "saddle of the hop in another direction": {"energy_over_the_lowest_site_eV": 1.708, "place": "a short bridge, on a row", "nearest_neighbours_A": "2 Al at 2.31", "height_over_the_clean_slab's_outermost_atom_A": 1.69, "most_displaced_atom_of_the_slab": "Al, by 0.19 Å", "adatom's_Bader_charge_e": -1.24, "adatom's_Hirshfeld_moment_muB": 0.0, "change_in_the_work_function_eV": -0.1, "adatom's_rough_share_of_the_motion_along_the_path": 0.91, "atoms_around_the_adatom_A": "Pd 0.00 0.00 0.00; Al -1.60 0.00 -1.67; Al 1.60 0.00 -1.67; Al 0.00 1.97 -2.92; Al 0.00 -1.97 -2.93; Al 1.42 3.98 -1.69; Al -1.42 3.98 -1.69; Al 1.42 -3.98 -1.69; Al -1.42 -3.98 -1.69; Al -2.84 2.01 -3.00; Al 2.84 2.01 -3.00"}, "saddle of the exchange": {"energy_over_the_lowest_site_eV": 0.532, "nearest_neighbours_A": "1 Al at 2.39, 1 Al at 2.47, 1 Al at 2.53, 1 Al at 2.59, 1 Al at 2.64", "height_over_the_clean_slab's_outermost_atom_A": 0.45, "most_displaced_atom_of_the_slab": "Al, by 1.23 Å, with its neighbours 1 Pd at 2.47, 1 Al at 2.68, 1 Al at 2.74 Å", "adatom's_Bader_charge_e": -2.16, "adatom's_Hirshfeld_moment_muB": 0.0, "change_in_the_work_function_eV": 0.11, "adatom's_rough_share_of_the_motion_along_the_path": 0.46, "atoms_around_the_adatom_A": "Pd 0.00 0.00 0.00; Al 1.17 0.70 -1.97; Al -0.46 -2.42 0.18; Al -1.76 0.58 -1.72; Al -0.32 2.54 -0.38; Al 2.26 -1.30 -0.43; Al -3.09 -1.45 -0.40; Al -0.34 -1.39 -3.19; Al 2.52 2.60 -0.45; Al 1.11 -3.39 -1.85; Al -3.19 2.63 -0.43; Al -0.35 2.67 -3.20"}, "end of the exchange": {"energy_over_the_lowest_site_eV": -0.26, "nearest_neighbours_A": "1 Al at 2.54, 1 Al at 2.58, 1 Al at 2.62, 2 Al at 2.64, 1 Al at 2.69, 1 Al at 2.78, 1 Al at 2.79", "height_over_the_clean_slab's_outermost_atom_A": -0.28, "most_displaced_atom_of_the_slab": "Al, by 2.62 Å, with its neighbours 1 Al at 2.66, 1 Pd at 2.69, 1 Al at 2.72, 1 Al at 2.74, 1 Al at 2.76 Å", "place": "in the place of the atom that it pushed out", "adatom's_Hirshfeld_moment_muB": 0.0, "change_in_the_work_function_eV": 0.17, "atoms_around_the_adatom_A": "Pd 0.00 0.00 0.00; Al -0.02 0.10 -2.54; Al -1.42 -1.91 -1.00; Al 1.40 2.03 -0.90; Al 1.39 -1.92 -1.14; Al -1.40 2.05 -0.93; Al 1.15 -1.85 1.59; Al 2.76 -0.02 0.37; Al -2.77 0.06 0.30; Al 2.82 0.10 -2.50; Al -2.86 0.10 -2.51; Al -0.07 -3.89 0.41; Al -0.01 4.11 0.31"}}, "clean_surface": {"work_function_eV": {"r²SCAN+rVV10": 4.03, "PBEsol": 4.01, "RPBE": 3.91}}, "free_atom": {"moment_muB": {"r²SCAN+rVV10": 0.0, "PBEsol": 0.0, "RPBE": 0.0}}, "notes_on_the_results": {"doubts": ["The search met a structure in which the atom has gone beneath the surface, or displaced or reacted with its atoms, and which is 0.26 eV lower in r²SCAN+rVV10. So any barriers are those of a metastable adatom. In r²SCAN+rVV10 that structure is the exchange's end."]}, "run_times": ["r²SCAN+rVV10 relaxation of a bulk metal in the DFT code (1 atoms): 7 s on 8 vCPUs (AMD EPYC).", "r²SCAN+rVV10 relaxation of a clean slab (84 atoms): 137 s on 16 vCPUs (AMD EPYC).", "search for sites and paths on the learned potential PET-MAD-S v1.6.0 (85 atoms): 218 s on 8 vCPUs (AMD EPYC).", "r²SCAN+rVV10 single points that steer the search in the DFT code, 4 runs (85 atoms): 12 to 16 s each on one H100.", "search for sites and paths on the learned potential PET-MAD-S v1.6.0, corrected to the DFT points so far, 2 runs (85 atoms): 239 to 251 s each on 8 vCPUs (Intel Xeon).", "r²SCAN+rVV10 points that settle a minimum, and its search for lower states, in the DFT code, 2 runs (85 atoms): 35 to 37 s each on one H100.", "r²SCAN+rVV10 points that settle a saddle, and its search for lower states, in the DFT code, 3 runs (85 atoms): 30 to 42 s each on one H100.", "r²SCAN+rVV10 single point of a clean slab, with the search for lower states, in the DFT code (84 atoms): 140 s on 16 vCPUs (AMD EPYC).", "r²SCAN+rVV10 states of a free atom in the DFT code (1 atoms): 108 s on 8 vCPUs (AMD EPYC).", "r²SCAN+rVV10 single points for the adatom's vibrations in the DFT code, 3 runs (85 atoms): 18 to 22 s each on one H100.", "PBEsol relaxation of a bulk metal in the DFT code (1 atoms): 5 s on 8 vCPUs (AMD EPYC).", "PBEsol relaxation of a clean slab, 2 runs (84 atoms): 12 to 55 s each on 16 vCPUs (AMD EPYC).", "PBEsol single point of a clean slab, with the search for lower states, in the DFT code (84 atoms): 99 s on 16 vCPUs (AMD EPYC).", "PBEsol states of a free atom in the DFT code (1 atoms): 14 s on 8 vCPUs (AMD EPYC).", "PBEsol points that settle a minimum, and its search for lower states, in the DFT code (85 atoms): 25 s on one H100.", "PBEsol points that settle a saddle, and its search for lower states, in the DFT code, 3 runs (85 atoms): 24 to 42 s each on one H100.", "RPBE relaxation of a bulk metal in the DFT code (1 atoms): 6 s on 8 vCPUs (AMD EPYC).", "RPBE relaxation of a clean slab, 2 runs (84 atoms): 13 to 66 s each on 16 vCPUs (AMD EPYC).", "RPBE single point of a clean slab, with the search for lower states, in the DFT code (84 atoms): 122 s on 16 vCPUs (AMD EPYC).", "RPBE states of a free atom in the DFT code (1 atoms): 18 s on 8 vCPUs (AMD EPYC).", "RPBE points that settle a minimum, and its search for lower states, in the DFT code (85 atoms): 61 s on one H100.", "RPBE points that settle a saddle, and its search for lower states, in the DFT code, 3 runs (85 atoms): 25 to 32 s each on one H100."]}